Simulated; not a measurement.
{"formula": "TlMnAlF6", "space_group": "Imma", "property": "magnetic ground state among collinear orders", "method": {"name": "r²SCAN+U (U = 1.7 eV on Mn)", "program": "dft", "known_error": "On oxides and halides with a U in our tests, it told rightly whether a magnet has a net moment or is an antiferromagnet in 158 of 184, missed measured ordered moments by 0.3 μB on average, and gave an order to 10 of 11 that really have none. Its competing phases and elements may have used any of our builds. Put on one zero, their energies agreed within 0.13 meV per atom in nine of ten, but about one magnetic run in fifty ended in another state."}, "notes": ["The moments are spins alone, and a site's is that within a sphere whose radius is about 0.4 of its atom's shortest bond.", "The values with spin–orbit coupling rest on a further run, with no atom moved and the spins started along c. All the others leave it out.", "In our tests on five chlorides and bromides, the gap in r²SCAN with a U was up to 1.5 eV too narrow. We have tested no fluoride, whose gap may be several eV too narrow.", "With spin–orbit coupling a gap in r²SCAN+U is usually too narrow, so it needn't be nearer the real one than the gap without."], "caution": "Some of these results are doubtful; see the notes after them.", "structure": {"cell": {"a": 7.143, "b": 7.284, "c": 10.087}, "sites": [["Tl", "4e", 0, 0.25, 0.6283], ["Mn", "4a", 0, 0, 0], ["Al", "4c", 0.25, 0.25, 0.25], ["F", "4e", 0, 0.25, 0.2773], ["F", "4e", 0, 0.25, 0.8984], ["F", "16j", 0.2264, 0.0754, 0.1258]], "relaxed_in": "r²SCAN+U (U = 1.7 eV on Mn)", "starting_structure": "a guess, made by putting other elements into another crystal's structure, and relaxing or resizing it with learned potentials"}, "values": {"magnetic_order": "antiferromagnetic", "kind_of_order_is_decided_in_this_method": true, "net_moment_μB_per_formula_unit": 0.0, "site_moments_μB": {"Mn": [4.24, -4.24]}, "with_spin_orbit": {"sizes_of_spin_moments_μB": {"Mn": 4.24}}, "without_it_on_the_same_k_points": {"sizes_of_spin_moments_μB": {"Mn": 4.24}}, "list_of_orders": [{"order": "spins opposed in all of the Mn–Mn pairs at 3.64 Å, none at 6.18 Å and none at 7.14 Å", "energy_meV_per_magnetic_atom": -5.1}, {"order": "spins opposed in all of the Mn–Mn pairs at 3.64 Å, half at 6.18 Å and all at 7.14 Å", "energy_meV_per_magnetic_atom": -5.1}, {"order": "the ground state's order (spins opposed in all of the Mn–Mn pairs at 3.64 Å, all at 6.18 Å and none at 7.14 Å)", "energy_meV_per_magnetic_atom": -5.0}, {"order": "spins opposed in half of the Mn–Mn pairs at 3.64 Å, half at 6.18 Å and none at 7.14 Å", "energy_meV_per_magnetic_atom": -2.6}, {"order": "parallel spins", "energy_meV_per_magnetic_atom": 0}]}, "ground_state": {"method": "r²SCAN+U", "program": "dft", "energy_above_hull_meV_per_atom": 0}, "notes_on_the_results": {"notes": ["By their coarse meshes of k-points, the list's energies can be several meV off.", "Spins are opposed in all of the Mn–Mn pairs at 3.64 Å. The spins form alternating (011) layers, 3.0 Å apart.", "This is the lowest state found from nine collinear starts. The list's distances and energies, per Mn, are from rougher runs with fewer k-points, on the structure relaxed from parallel spins. With the two compared states relaxed and with the full k-points, this state lies 5.1 meV per Mn below parallel spins. The list leaves out further states, from −2.5 up."]}}